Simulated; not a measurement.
{"layers_of": "SiCl", "formula": "SiCl", "series": "Only the coverage changes.", "face": "Rh(100)", "about": "Part of a network of reactions for the thermal atomic layer deposition of Rh on itself. The slab was cut from the crystal at rev-vdW-DF2's lattice (a = 3.811 Å), and is 7.6 Å thick, with its lowest 60% of atoms held. In rev-vdW-DF2 its surface energy is 14% above that of the lowest face that was tried, (111). In rev-vdW-DF2's tests of this slab with Cl, CO and an adatom, a finer k-mesh than the energies' moved an energy of adsorption by up to 0.01 eV (0.6%), a wider cell (where the site was the same) by 0.007 eV (0.4%), and more held layers by 0.02 eV (1.1%), where the percentages are of those energies' mean size.", "method": "Plane-wave PAW DFT in our DFT code. rev-vdW-DF2 made the structures and vibrations, from starts that learned potentials proposed, and r²SCAN+rVV10, optB88-vdW and RPBE are single points on those structures. optB88-vdW is close kin to rev-vdW-DF2, so their agreement shows little. RPBE has no dispersion, so it binds large fragments too weakly, to the slab and to each other. A star marks what is adsorbed. Energies are electronic, with no zero-point energy unless they say so. PET-MAD ran with D3 dispersion. The slab is Rh80, with its lowest 48 atoms held, in a cell of 1.16 nm² by 25 Å, with a dipole correction. Its k-mesh is 2×2 shifted for structures and 3×3 for energies, which are extrapolated from a Gaussian smearing of 0.2 eV. Each energy had a search for lower electronic states. rev-vdW-DF2's also tested for a magnet, and the other methods have spin only where it found one. Each layer is the lowest that was found with every copy whole and touching the slab, and with no atom of the slab over about 1.8 Å from its site. It has to repeat with the cell, so an order that doesn't fit is missed. Copies may not come within bonding distance, of about 1.25 single bonds, except by metal, Si or B atoms, or as bare P. Nothing here tests a layer against breaking up, or against a compound of the film.", "known_errors": ["Against 9 binding energies of H, O and small molecules on Ru, Rh and Ir, derived from measurements, the mean absolute error was 0.33 eV (29% of the mean size) in rev-vdW-DF2, 0.49 (43%) in r²SCAN+rVV10, 0.33 (29%) in optB88-vdW and 0.29 (25%) in RPBE. In rev-vdW-DF2, all of them were too strong. RPBE's error is mostly that of NH₃ and two alkanes, which it binds too weakly or not at all. In rev-vdW-DF2, 7 differences between them of over 0.2 eV (0.61 on average) were 25% off, and 100% had the right sign. So rev-vdW-DF2 missed our pass mark (0.2 eV and 25%, with differences under 50% off and 85% right in sign). Trends between faces are barely tested. No measured case had a halogen, a precursor or a large ligand, or was on Mo or a compound.", "Against the 7 densest layers seen in vacuum on Ru and Rh, the mean absolute error was 0.10 of a layer (17% of the mean size) in rev-vdW-DF2, 0.14 (23%) in r²SCAN+rVV10, 0.10 (17%) in optB88-vdW and 0.08 (14%) in RPBE. Ours end where one more molecule binds by under 30 kT, partly at assumed temperatures, and Cl's and Br's were 56% and 31% too dense in rev-vdW-DF2, though slow sticking may limit the measured ones. Against 2 measured falls of binding with coverage on Ru, the mean absolute error was 0.18 eV (41% of the mean size) in rev-vdW-DF2, 0.15 (34%) in r²SCAN+rVV10, 0.18 (40%) in optB88-vdW and 0.07 (16%) in RPBE. So rev-vdW-DF2 met our pass mark (20% in the layers, and 0.2 eV and 50% in the falls). No measured case was of a large ligand, or on Mo or a compound.", "For 42 random fragments and faces, a search twice as long from another seed differed by 0.010 eV a copy on average over 216 counts (4% of their mean change with coverage), and 0.24 at worst, where no atom of the slab had moved by over 0.8 Å. Where one had, it was 0.037 eV a copy on average over 69 counts (11% of their mean change with coverage), and 0.23 at worst.", "In 54 random cases with no spin in the narrower cells, VASP's r²SCAN+rVV10 gave the changes in a copy's mean energy with coverage within 0.011 eV of this program's on average (2.4% of their mean size), and 0.05 eV at worst."], "search": "At each count the learned potential PET-MAD began 48 to 96 relaxations, of ordered and random arrangements and of changes to the lowest. Another learned potential also ranked the lowest, with short anneals. DFT relaxed up to 4 of each count, and a lower one may exist.", "reaction": "SiH4(g) + HCl(g) → SiCl* + 2.5 H2(g)", "how_to_read": "A further copy's energy is the mean for those added since the row before. Structures have z from the clean slab's highest atom. Only the last listed copy vibrates, with everything else still, and it needn't be a typical one.", "clean_face_in_rev-vdW-DF2": {"sides_Å": [[10.78, 0.0], [0.0, 10.78]], "repeats_of_its_smallest_cell": 16, "work_function_eV": 5.37, "highest_atoms_Å": "Rh 1.35 1.35 -1.82; Rh 1.35 4.04 -1.82; Rh 1.35 6.74 -1.82; Rh 1.35 9.43 -1.82; Rh 4.04 1.35 -1.82; Rh 4.04 4.04 -1.82; Rh 4.04 6.74 -1.82; Rh 4.04 9.43 -1.82; Rh 6.74 1.35 -1.82; Rh 6.74 4.04 -1.82; Rh 6.74 6.74 -1.82; Rh 6.74 9.43 -1.82; Rh 9.43 1.35 -1.82; Rh 9.43 4.04 -1.82; Rh 9.43 6.74 -1.82; Rh 9.43 9.43 -1.82; Rh 0.00 0.00 0.00; Rh 0.00 2.70 0.00; Rh 0.00 5.39 0.00; Rh 0.00 8.09 0.00; Rh 2.70 0.00 0.00; Rh 2.70 2.70 0.00; Rh 2.70 5.39 0.00; Rh 2.70 8.09 0.00; Rh 5.39 0.00 0.00; Rh 5.39 2.70 0.00; Rh 5.39 5.39 0.00; Rh 5.39 8.09 0.00; Rh 8.09 0.00 0.00; Rh 8.09 2.69 0.00; Rh 8.08 5.39 0.00; Rh 8.09 8.09 0.00"}, "layers": [{"copies": 1, "per_nm²": 0.9, "each_further_copy_eV": {"rev-vdW-DF2": -3.57, "r²SCAN+rVV10": -3.85, "optB88-vdW": -3.47, "RPBE": -2.99, "range": "0.86 eV, 25% of their mean size (0.38 eV without RPBE)", "signs": "agree"}, "in_rev-vdW-DF2": {"copies_by_their_bonds": {"Si to 4 Rh": 1}, "bonds_to_the_slab_Å": {"Si–Rh": "2.38"}, "mean_bader_charge_e": 0.59, "work_function_eV": 5.55, "largest_move_of_a_slab_atom_Å": 0.05, "the_last_copy's_wavenumbers_cm-1": "61 61 197 250 251 556", "structure_Å": "Si 9.43 9.43 1.43; Cl 9.43 9.44 3.49"}}, {"copies": 4, "per_nm²": 3.4, "each_further_copy_eV": {"rev-vdW-DF2": -3.68, "r²SCAN+rVV10": -3.95, "optB88-vdW": -3.58, "RPBE": -3.01, "range": "0.94 eV, 26% of their mean size (0.37 eV without RPBE)", "signs": "agree"}, "mean_of_all_copies_eV": {"rev-vdW-DF2": -3.65, "r²SCAN+rVV10": -3.93, "optB88-vdW": -3.55, "RPBE": -3.01}, "in_rev-vdW-DF2": {"copies_by_their_bonds": {"Si to 4 Rh": 4}, "bonds_to_the_slab_Å": {"Si–Rh": "2.37 to 2.39"}, "to_the_nearest_other_copy_Å": "3.86", "mean_bader_charge_e": 0.63, "work_function_eV": 5.74, "largest_move_of_a_slab_atom_Å": 0.1, "the_last_copy's_wavenumbers_cm-1": "68 70 204 252 255 565", "structure_Å": "Si 9.43 9.46 1.48; Cl 9.43 9.58 3.53; Si 1.38 6.74 1.48; Cl 1.49 6.74 3.53; Si 9.43 4.01 1.48; Cl 9.43 3.90 3.53; Si 6.71 6.74 1.48; Cl 6.59 6.74 3.53"}}, {"copies": 6, "per_nm²": 5.2, "each_further_copy_eV": {"rev-vdW-DF2": -3.76, "r²SCAN+rVV10": -4.03, "optB88-vdW": -3.67, "RPBE": -2.99, "range": "1.04 eV, 29% of their mean size (0.36 eV without RPBE)", "signs": "agree"}, "mean_of_all_copies_eV": {"rev-vdW-DF2": -3.69, "r²SCAN+rVV10": -3.96, "optB88-vdW": -3.59, "RPBE": -3.0}, "in_rev-vdW-DF2": {"copies_by_their_bonds": {"Si to 4 Rh": 6}, "bonds_to_the_slab_Å": {"Si–Rh": "2.37 to 2.41"}, "to_the_nearest_other_copy_Å": "3.81 to 3.83", "mean_bader_charge_e": 0.64, "work_function_eV": 5.76, "largest_move_of_a_slab_atom_Å": 0.09, "the_last_copy's_wavenumbers_cm-1": "69 86 207 243 266 568", "structure_Å": "Si 4.03 6.75 1.49; Cl 3.96 6.81 3.54; Si 1.36 4.03 1.49; Cl 1.43 3.97 3.54; Si 6.73 4.03 1.49; Cl 6.67 3.98 3.54; Si 9.45 1.33 1.49; Cl 9.51 1.27 3.54; Si 9.44 6.75 1.49; Cl 9.50 6.80 3.54; Si 6.72 9.45 1.49; Cl 6.66 9.51 3.54"}}, {"copies": 8, "per_nm²": 6.9, "each_further_copy_eV": {"rev-vdW-DF2": -3.84, "r²SCAN+rVV10": -4.1, "optB88-vdW": -3.74, "RPBE": -2.96, "range": "1.14 eV, 31% of their mean size (0.36 eV without RPBE)", "signs": "agree"}, "mean_of_all_copies_eV": {"rev-vdW-DF2": -3.73, "r²SCAN+rVV10": -4.0, "optB88-vdW": -3.63, "RPBE": -2.99}, "in_rev-vdW-DF2": {"copies_by_their_bonds": {"Si to 4 Rh": 8}, "bonds_to_the_slab_Å": {"Si–Rh": "2.38"}, "to_the_nearest_other_copy_Å": "3.81", "mean_bader_charge_e": 0.66, "work_function_eV": 5.76, "largest_move_of_a_slab_atom_Å": 0.08, "the_last_copy's_wavenumbers_cm-1": "84 84 209 256 257 570", "structure_Å": "Si 1.35 9.43 1.50; Cl 1.35 9.43 3.55; Si 6.74 9.43 1.50; Cl 6.74 9.43 3.55; Si 4.04 6.74 1.50; Cl 4.04 6.74 3.55; Si 1.35 4.04 1.50; Cl 1.35 4.04 3.55; Si 6.74 4.04 1.50; Cl 6.74 4.04 3.55; Si 9.43 1.35 1.50; Cl 9.43 1.35 3.55; Si 9.43 6.74 1.50; Cl 9.43 6.74 3.55; Si 4.04 1.35 1.50; Cl 4.04 1.35 3.55"}}, {"copies": 9, "per_nm²": 7.7, "each_further_copy_eV": {"rev-vdW-DF2": -2.3, "r²SCAN+rVV10": -2.61, "optB88-vdW": -2.11, "RPBE": -1.27, "range": "1.34 eV, 65% of their mean size (0.50 eV without RPBE)", "signs": "agree"}, "mean_of_all_copies_eV": {"rev-vdW-DF2": -3.57, "r²SCAN+rVV10": -3.84, "optB88-vdW": -3.46, "RPBE": -2.8}, "in_rev-vdW-DF2": {"copies_by_their_bonds": {"Si to 4 Rh": 9}, "bonds_to_the_slab_Å": {"Si–Rh": "2.33 to 2.43"}, "to_the_nearest_other_copy_Å": "2.91 to 3.54", "contacts_of_bonding_length_between_copies": {"Si–Si": 4}, "mean_bader_charge_e": 0.7, "work_function_eV": 5.67, "largest_move_of_a_slab_atom_Å": 0.27, "the_last_copy's_wavenumbers_cm-1": "95 105 210 259 260 574", "structure_Å": "Si 6.74 9.22 1.55; Cl 6.74 8.86 3.57; Si 9.47 6.74 1.48; Cl 9.57 6.74 3.53; Si 6.74 1.35 1.59; Cl 6.74 1.35 3.64; Si 3.83 1.35 1.55; Cl 3.47 1.35 3.57; Si 1.35 4.08 1.48; Cl 1.35 4.18 3.53; Si 9.65 1.35 1.55; Cl 10.00 1.35 3.57; Si 1.35 9.40 1.48; Cl 1.35 9.30 3.53; Si 6.74 4.26 1.55; Cl 6.74 4.61 3.57; Si 4.01 6.74 1.48; Cl 3.91 6.74 3.53"}}, {"copies": 10, "per_nm²": 8.6, "each_further_copy_eV": {"rev-vdW-DF2": -2.16, "r²SCAN+rVV10": -2.43, "optB88-vdW": -1.95, "RPBE": -1.09, "range": "1.34 eV, 70% of their mean size (0.48 eV without RPBE)", "signs": "agree"}, "mean_of_all_copies_eV": {"rev-vdW-DF2": -3.43, "r²SCAN+rVV10": -3.7, "optB88-vdW": -3.31, "RPBE": -2.63}, "in_rev-vdW-DF2": {"copies_by_their_bonds": {"Si to 4 Rh": 10}, "bonds_to_the_slab_Å": {"Si–Rh": "2.28 to 2.53"}, "to_the_nearest_other_copy_Å": "2.88 to 3.30", "contacts_of_bonding_length_between_copies": {"Si–Si": 4}, "mean_bader_charge_e": 0.73, "work_function_eV": 5.57, "largest_move_of_a_slab_atom_Å": 0.36, "the_last_copy's_wavenumbers_cm-1": "102 152 186 284 299 565", "structure_Å": "Si 9.47 4.08 1.46; Cl 9.59 4.20 3.50; Si 4.01 4.27 1.54; Cl 3.93 4.57 3.56; Si 9.66 9.40 1.54; Cl 9.96 9.32 3.56; Si 1.12 1.38 1.54; Cl 0.82 1.46 3.56; Si 6.77 6.51 1.54; Cl 6.85 6.21 3.56; Si 3.83 9.22 1.59; Cl 3.52 8.91 3.59; Si 1.31 6.70 1.46; Cl 1.19 6.58 3.50; Si 4.00 1.39 1.62; Cl 4.06 1.33 3.67; Si 6.78 9.39 1.62; Cl 6.72 9.45 3.67; Si 6.96 1.57 1.59; Cl 7.26 1.87 3.59"}}, {"copies": 12, "per_nm²": 10.3, "each_further_copy_eV": {"rev-vdW-DF2": -1.62, "r²SCAN+rVV10": -1.87, "optB88-vdW": -1.39, "RPBE": -0.44, "range": "1.43 eV, 108% of their mean size (0.48 eV without RPBE)", "signs": "agree"}, "mean_of_all_copies_eV": {"rev-vdW-DF2": -3.13, "r²SCAN+rVV10": -3.4, "optB88-vdW": -2.99, "RPBE": -2.26}, "in_rev-vdW-DF2": {"copies_by_their_bonds": {"Si to 4 Rh": 12}, "bonds_to_the_slab_Å": {"Si–Rh": "2.28 to 2.60"}, "to_the_nearest_other_copy_Å": "2.90", "contacts_of_bonding_length_between_copies": {"Si–Si": 16}, "mean_bader_charge_e": 0.79, "work_function_eV": 5.28, "largest_move_of_a_slab_atom_Å": 0.42, "the_last_copy's_wavenumbers_cm-1": "149 183 193 293 325 564", "structure_Å": "Si 4.04 6.96 1.61; Cl 3.93 7.27 3.63; Si 9.26 4.21 1.54; Cl 9.16 4.31 3.57; Si 4.26 4.05 1.61; Cl 4.57 4.15 3.63; Si 9.43 9.21 1.61; Cl 9.32 8.90 3.63; Si 1.13 6.73 1.61; Cl 0.82 6.63 3.63; Si 6.74 1.57 1.61; Cl 6.85 1.88 3.63; Si 1.35 3.82 1.61; Cl 1.46 3.51 3.63; Si 9.65 1.34 1.61; Cl 9.96 1.24 3.63; Si 1.52 9.60 1.54; Cl 1.62 9.70 3.57; Si 3.87 1.18 1.53; Cl 3.77 1.08 3.57; Si 6.91 6.57 1.53; Cl 7.01 6.47 3.57; Si 6.52 9.44 1.61; Cl 6.21 9.54 3.63"}}, {"copies": 13, "per_nm²": 11.2, "each_further_copy_eV": {"rev-vdW-DF2": 1.51, "r²SCAN+rVV10": 1.35, "optB88-vdW": 1.88, "RPBE": 2.76, "range": "1.41 eV, 75% of their mean size (0.53 eV without RPBE)", "signs": "agree"}, "mean_of_all_copies_eV": {"rev-vdW-DF2": -2.77, "r²SCAN+rVV10": -3.03, "optB88-vdW": -2.62, "RPBE": -1.88}, "in_rev-vdW-DF2": {"copies_by_their_bonds": {"Si to 4 Rh": 13}, "bonds_to_the_slab_Å": {"Si–Rh": "2.27 to 2.60"}, "to_the_nearest_other_copy_Å": "2.68 to 2.89", "contacts_of_bonding_length_between_copies": {"Si–Si": 16}, "mean_bader_charge_e": 0.81, "work_function_eV": 5.13, "largest_move_of_a_slab_atom_Å": 0.36, "the_last_copy's_wavenumbers_cm-1": "147 197 202 288 329 568", "structure_Å": "Si 9.43 1.31 1.67; Cl 9.66 1.23 3.70; Si 6.71 6.99 1.63; Cl 6.66 7.26 3.65; Si 9.20 9.42 1.55; Cl 8.65 9.41 3.52; Si 3.84 6.76 1.59; Cl 3.64 6.67 3.62; Si 9.63 6.77 1.57; Cl 9.97 6.83 3.58; Si 6.70 4.04 1.67; Cl 6.62 4.27 3.70; Si 1.60 1.32 1.63; Cl 1.87 1.27 3.65; Si 1.38 4.24 1.57; Cl 1.44 4.58 3.58; Si 4.23 9.62 1.53; Cl 4.35 9.74 3.57; Si 9.47 4.08 1.63; Cl 9.41 4.02 3.66; Si 4.03 3.81 1.55; Cl 4.02 3.26 3.52; Si 6.55 1.16 1.55; Cl 6.50 1.11 3.59; Si 1.37 9.23 1.59; Cl 1.28 9.03 3.62"}}, {"copies": 14, "per_nm²": 12.0, "each_further_copy_eV": {"rev-vdW-DF2": 2.08, "r²SCAN+rVV10": 1.98, "optB88-vdW": 2.45, "RPBE": 3.41, "range": "1.43 eV, 58% of their mean size (0.47 eV without RPBE)", "signs": "agree"}, "mean_of_all_copies_eV": {"rev-vdW-DF2": -2.42, "r²SCAN+rVV10": -2.67, "optB88-vdW": -2.25, "RPBE": -1.5}, "in_rev-vdW-DF2": {"copies_by_their_bonds": {"Si to 4 Rh": 14}, "bonds_to_the_slab_Å": {"Si–Rh": "2.28 to 2.44"}, "to_the_nearest_other_copy_Å": "2.70 to 2.99", "contacts_of_bonding_length_between_copies": {"Si–Si": 20}, "mean_bader_charge_e": 0.82, "work_function_eV": 4.98, "largest_move_of_a_slab_atom_Å": 0.36, "the_last_copy's_wavenumbers_cm-1": "178 192 290 300 384 533", "structure_Å": "Si 4.05 6.75 1.61; Cl 4.25 6.95 3.64; Si 9.42 1.34 1.61; Cl 9.22 1.14 3.64; Si 6.74 1.64 1.56; Cl 6.74 2.38 3.46; Si 1.35 6.94 1.59; Cl 1.35 6.96 3.62; Si 9.72 9.43 1.56; Cl 10.46 9.43 3.46; Si 4.25 4.04 1.59; Cl 4.26 4.04 3.62; Si 1.35 4.04 1.73; Cl 1.35 4.04 3.77; Si 6.74 9.43 1.76; Cl 6.74 9.43 3.81; Si 9.23 4.04 1.59; Cl 9.22 4.04 3.62; Si 3.75 9.43 1.56; Cl 3.01 9.43 3.46; Si 6.74 6.45 1.56; Cl 6.74 5.71 3.46; Si 1.35 1.14 1.59; Cl 1.35 1.13 3.62; Si 4.05 1.34 1.61; Cl 4.25 1.14 3.64; Si 9.42 6.75 1.61; Cl 9.23 6.95 3.64"}}, {"copies": 16, "per_nm²": 13.8, "each_further_copy_eV": {"rev-vdW-DF2": 3.15, "r²SCAN+rVV10": 3.11, "optB88-vdW": 3.66, "RPBE": 4.55, "range": "1.44 eV, 40% of their mean size (0.55 eV without RPBE)", "signs": "agree"}, "mean_of_all_copies_eV": {"rev-vdW-DF2": -1.73, "r²SCAN+rVV10": -1.95, "optB88-vdW": -1.51, "RPBE": -0.74}, "in_rev-vdW-DF2": {"copies_by_their_bonds": {"Si to 4 Rh": 16}, "bonds_to_the_slab_Å": {"Si–Rh": "2.33 to 2.38"}, "to_the_nearest_other_copy_Å": "2.69 to 2.70", "contacts_of_bonding_length_between_copies": {"Si–Si": 32}, "mean_bader_charge_e": 0.82, "work_function_eV": 4.58, "largest_move_of_a_slab_atom_Å": 0.23, "the_last_copy's_wavenumbers_cm-1": "161 229 314 345 346 545", "structure_Å": "Si 1.30 1.35 1.61; Cl 0.84 1.35 3.60; Si 9.48 9.43 1.61; Cl 9.94 9.43 3.60; Si 9.48 4.04 1.61; Cl 9.94 4.04 3.60; Si 6.78 4.04 1.61; Cl 7.24 4.04 3.60; Si 6.78 9.43 1.61; Cl 7.24 9.43 3.60; Si 1.39 4.04 1.61; Cl 1.85 4.04 3.60; Si 1.39 9.43 1.61; Cl 1.85 9.43 3.60; Si 4.00 1.35 1.61; Cl 3.54 1.35 3.60; Si 9.39 6.74 1.61; Cl 8.93 6.74 3.60; Si 4.09 4.04 1.61; Cl 4.55 4.04 3.60; Si 4.09 9.43 1.61; Cl 4.55 9.43 3.60; Si 6.69 6.74 1.61; Cl 6.23 6.74 3.60; Si 1.30 6.74 1.61; Cl 0.84 6.74 3.60; Si 4.00 6.74 1.61; Cl 3.54 6.74 3.60; Si 6.69 1.35 1.61; Cl 6.23 1.35 3.60; Si 9.39 1.35 1.61; Cl 8.93 1.35 3.60"}}], "denser_layers": "The search stopped once further copies bound over 3.5 eV more weakly than a lone one on PET-MAD. Beyond 12 in the cell further copies bind over 3.5 eV more weakly than a lone one in rev-vdW-DF2, so those rows are forced packings. A real layer may saturate well before that.", "unevenness": "In rev-vdW-DF2 these counts lie above patches of a thinner and a denser layer: 4 (0.30 eV a cell), 6 (0.23 eV a cell). Either the copies gather into islands, or the cell or the search missed a lower arrangement.", "lower_structures": ["In rev-vdW-DF2, with 13 in the cell, a start in which a copy rose out of contact with the slab ended 0.12 eV a cell lower, so that layer is at best metastable."], "whether_the_methods_agree_on_further_copies": {"margin_eV": 0.05, "on_each_member's_sign": {"agree": 10, "disagree": 0}, "on_each_pair's_order": {"agree": 39, "disagree": 0, "too_close_to_tell": 6}}, "run_times": ["a search for a fragment's layers with the learned potential PET-MAD (112 atoms): 2,637 s on 16 vCPUs (Intel Xeon).", "anneals by molecular dynamics, and relaxations with a learned potential, and not DFT, 10 runs (82 to 112 atoms): 89 to 175 s each on one shared H100.", "relaxations with a learned potential, and not DFT, 10 runs (82 to 112 atoms): 1 to 2 s each on one shared H100.", "rev-vdW-DF2 relaxation of a slab in our DFT code, 31 runs (80 to 112 atoms): 60 to 447 s each on 16 vCPUs (AMD EPYC, Intel Xeon).", "rev-vdW-DF2 single point on a slab in our DFT code, with a search for lower electronic states, 12 runs (80 to 112 atoms): 36 to 1,362 s each on 16 vCPUs (AMD EPYC, Intel Xeon).", "r²SCAN+rVV10 single point on a slab in our DFT code, with a search for lower electronic states, 11 runs (80 to 112 atoms): 157 to 864 s each on 16 vCPUs (AMD EPYC, Intel Xeon).", "optB88-vdW single point on a slab in our DFT code, with a search for lower electronic states, 11 runs (80 to 112 atoms): 59 to 286 s each on 16 vCPUs (AMD EPYC, Intel Xeon).", "RPBE single point on a slab in our DFT code, with a search for lower electronic states, 11 runs (80 to 112 atoms): 44 to 204 s each on 16 vCPUs (AMD EPYC, Intel Xeon).", "rev-vdW-DF2 force constants of an adsorbate by finite differences in our DFT code, 10 runs (82 to 112 atoms): 280 to 833 s each on 16 vCPUs (AMD EPYC, Intel Xeon)."]}